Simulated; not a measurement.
{"formula": "NiIn3", "space_group": "Pnma", "property": "Bader charges", "method": {"name": "r²SCAN, with Bader's analysis of the density", "program": "our DFT code", "known_error": "In our tests on over 100 crystals, our DFT code's and VASP's mean charges of an element differed by 0.01 e in the median, and by about 0.3 e at most, in perchlorates, where our DFT code's match a calculation with all the electrons."}, "notes": ["A Bader charge is not an oxidation state: in a salt it's usually smaller, and in an alloy it also counts how the atoms share the space.", "Our own script averages the atoms' charges, and gives any maximum of the density on a bond between two like atoms of a non-metal or metalloid to those atoms.", "Electrons between the atoms, as in an electride, count as an atom's unless the density has a maximum there."], "values": {"mean_charges_e": {"Ni": -0.55, "In": 0.18}, "mean_basin_volumes_Å3": {"Ni": 15.6, "In": 21.4}}, "structure": {"cell": {"a": 7.142, "b": 8.106, "c": 5.518}, "sites": [["Ni", "4c", 0.136, 0.25, 0.0537], ["In", "4c", 0.493, 0.25, 0.9], ["In", "8d", 0.172, 0.5542, 0.8566]], "relaxed_in": "r²SCAN", "starting_structure": "a calculated one from the Alexandria database"}, "ground_state": {"method": "r²SCAN", "program": "our DFT code", "energy_above_hull_meV_per_atom": 51, "magnetic_order": "none"}, "run_times": {"this_property": ["Our DFT code, r²SCAN single point with Bader charges (16 atoms, 280 k-points): 25 s on 16 vCPUs (AMD EPYC)."]}}